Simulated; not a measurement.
{"formula": "MnRhP", "space_group": "Pnma", "property": "relaxed structure and formation energy", "method": {"name": "r²SCAN", "program": "dft", "known_error": "On magnetic metals in our tests, it missed measured formation enthalpies by 0.08 eV per atom and volumes by 2% on average. Its competing phases and elements may have used any of our builds. Put on one zero, their energies agreed within 0.13 meV per atom in nine of ten, but about one magnetic run in fifty ended in another state."}, "notes": ["A learned potential took the relaxation's first steps, and DFT finished it. No distortion of lower symmetry was looked for, except any that an order of spins or orbitals brings, so the crystal may be unstable against one.", "The hull is built from a list of measured and predicted phases of these elements, in the same method. Most of those were relaxed by a learned potential and then loosely by DFT, which in a few left the potential's cell as it was.", "In our tests the cohesive energies of 22 transition metals missed by 0.4 eV per atom on average, and a compound carries its elements' errors in proportion.", "The states at the Fermi level are averaged over about 0.1 eV.", "r²SCAN can give a metal moments that are too large, or that the real one lacks, and can choose the wrong order.", "r²SCAN's large moments on Mn made several metals' volumes over 5% too large in our tests."], "structure": {"cell": {"a": 6.191, "b": 3.653, "c": 7.095}, "sites": [["Mn", "4c", 0.0294, 0.25, 0.1671], ["Rh", "4c", 0.1503, 0.25, 0.5694], ["P", "4c", 0.26, 0.25, 0.8775]], "relaxed_in": "r²SCAN", "before_relaxation": {"source": "a calculated one from the Open Quantum Materials Database", "space_group": "Pnma", "cell": {"a": 6.147, "b": 3.639, "c": 7.101}, "sites": [["Mn", "4c", 0.0281, 0.25, 0.1654], ["Rh", "4c", 0.1477, 0.25, 0.5714], ["P", "4c", 0.2538, 0.25, 0.8798]]}}, "values": {"formation_energy_eV_per_atom": -0.753, "energy_above_hull_meV_per_atom": 0, "cohesive_energy_eV_per_atom": 4.77, "band_gap_eV": 0.0, "states_at_fermi_level_per_eV_per_atom": 0.36, "unenhanced_sommerfeld_coefficient_mJ_per_K2_per_mol_of_atoms": 0.86, "density_g_per_cm3": 7.82, "volume_Å3_per_atom": 13.37, "magnetic_order": "ferromagnetic", "kind_of_order_is_decided_in_this_method": true, "net_moment_μB_per_formula_unit": 3.33, "dimensions_of_bonding": 3, "is_polar": false, "nearest_neighbours_Å": {"Rh–P": 2.29, "Mn–P": 2.5}, "neighbours": {"Mn": "5 P (1 at 2.50, 2 at 2.58 and 2 at 2.70 Å), 6 Rh at 2.78 to 2.95 Å and 2 Mn at 3.01 Å", "Rh": "4 P (1 at 2.29, 2 at 2.34 and 1 at 2.45 Å), 6 Mn at 2.78 to 2.95 Å and 2 Rh at 2.79 Å [RhP₄ tetrahedron, angles 98 to 119°]", "P": "4 Rh (1 at 2.29, 2 at 2.34 and 1 at 2.45 Å) and 5 Mn (1 at 2.50, 2 at 2.58 and 2 at 2.70 Å)"}, "lowest_mixture_of_other_formulas": [{"formula": "Mn2P", "space_group": "Pnma", "share_of_atoms": 0.5, "formation_energy_eV_per_atom": -0.553, "structure_is_by_analogy": true}, {"formula": "Rh2P", "space_group": "Fm-3m", "share_of_atoms": 0.5, "formation_energy_eV_per_atom": -0.844, "structure_is_from": "the Materials Project"}], "energy_above_that_mixture_meV_per_atom": -54}, "measured": ["Measured on MnPRh (P-62m): saturation moment per atom 1 μB (4.2 K, magnetization).", "Measured on MnRhP (Fe2P type, P-62m): saturation moment per atom 1 μB."], "notes_on_the_results": {"notes": ["Through its 5 P, Mn shares edges with 6 Mn and 6 Rh, and corners with 8 Mn (Mn–P–Mn 137 to 138°) and 8 Rh. Through its 4 P, Rh shares edges with 6 Mn and 2 Rh, and corners with 8 Mn and 8 Rh (Rh–P–Rh 102 to 129°).", "The formation energy is relative to antiferromagnetic δ-Mn (lower in r²SCAN than its usual form), fcc Rh and black P (measured enthalpies usually start from red P or else from white P, which lies higher).", "The Mn₂P in the mixture lies 18 meV per atom below a measured form, which is in space group P-62m (COD 1539073).", "Another structure of this formula, one from the Materials Project in space group P-62m, lies 10 meV per atom above the crystal.", "The relaxed crystal is itself among the listed phases, one built by analogy with a form of MnCoP."]}, "run_times": {"relaxation_and_ground_state": ["The learned potential PET-OMat, first guess at the structure, which DFT may not use (12 atoms): 8 s on 4 vCPUs (AMD EPYC).", "r²SCAN single point (12 atoms, 60 k-points, spin-polarised): 14 s on 4 vCPUs (AMD EPYC).", "r²SCAN single point, 19 runs (spin-polarised): from 8 s (12 atoms, 280 k-points, light settings) to 46 s (24 atoms, 189 k-points, light settings) on 16 vCPUs (AMD EPYC), summing to 6.1 min.", "r²SCAN relaxation, 3 runs (spin-polarised): from 20 s (12 atoms, 240 k-points, 8 steps) to 43 s (24 atoms, 150 k-points, 6 steps) on 16 vCPUs (AMD EPYC), summing to 88 s.", "r²SCAN single point with band energies (12 atoms, 540 k-points, bands at 254 k-points, spin-polarised): 31 s on 16 vCPUs (AMD EPYC).", "Together these used 2.2 vCPU-hours."]}}